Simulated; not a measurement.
{"formula": "HfTaSn", "space_group": "I4/mmm", "property": "optical response and colour of a metal", "method": {"name": "r²SCAN", "program": "dft", "known_error": "In our tests on 21 metals, its reflectance near 633 nm missed the measured one by 4 percentage points in the median, but by 19 to 28 in copper, TiN and AuAl₂, and in an earlier test by 38 in VN."}, "notes": ["The spectrum is that of independent particles, without local fields or spin–orbit coupling. The free electrons' damping isn't calculated, but taken as 0.1 eV. The transitions between bands are smeared by 0.1 eV, and their lifetimes, which would smooth peaks and dips, are left out.", "A reflectance is a flat surface's at normal incidence, and the colour is that of its mirror reflection in daylight. They and ε are means over polarisations. The film is free-standing and has that mean ε, and the sunlight is AM1.5G. The sphere is far smaller than the wavelength, and a value for a range is a mean over photon energy.", "The lowest plasmon is taken as the first energy at which ε₁ rises through zero with an ε₂ under 2, or under 5 if that zero is sharp. The strongest peak of energy loss can lie far higher. Over 8 eV ε₁ often grazes zero, so the plasmon can be many eV wide, and another zero could have counted. Its energy hasn't been tested against measurement."], "values": {"unscreened_plasma_energy_of_free_electrons_eV": 3.73, "least_unscreened_plasma_energy_over_polarisations_eV": 3.61, "polarisation_of_plasmon_and_onset": "none, as they are those of the mean ε", "lowest_plasmon_eV": 18.2, "interband_onset_eV": null, "reflectance_percent": {"450 nm": 49, "550 nm": 49, "633 nm": 52, "650 nm": 52}, "permittivity_at_633_nm": {"ε1": 2.2, "ε2": 20}, "interband_ε2": {"0.5 eV": 47, "0.75 eV": 43, "1 eV": 34, "1.25 eV": 26, "1.5 eV": 23, "2 eV": 19, "3 eV": 14, "5 eV": 11}, "colour_CIELAB": {"L*": 76, "a*": 2, "b*": 1, "C*": 2}, "sunlight_absorbed_by_an_opaque_piece_percent": 45, "daylight_through_a_10_nm_film_percent": 25, "width_of_hyperbolic_range_eV": 0.0, "absorption_of_a_small_sphere_in_water_um2_per_um3": {"400 to 700 nm": 15, "700 to 1350 nm": 5.4}, "mean_interband_ε2_from_800_to_2500_nm": 34}, "structure": {"cell": {"a": 4.055, "c": 15.171}, "sites": [["Hf", "4e", 0, 0, 0.1679], ["Ta", "4c", 0, 0.5, 0], ["Sn", "4e", 0, 0, 0.3604]], "relaxed_in": "r²SCAN", "starting_structure": "a calculated one from the Alexandria database"}, "ground_state": {"method": "r²SCAN", "program": "dft", "energy_above_hull_meV_per_atom": 11, "magnetic_order": "none"}, "notes_on_the_results": {"notes": ["The free electrons' plasma energy is 3.73 eV (3.8 across c and 3.6 along c). The mean ε₁ first rises through zero at 1.28 eV, but with an ε₂ of 26 that is too damped to count as a plasmon. The lowest zero that is sharp, or has little loss, is the plasmon at 18.20 eV.", "Up to 8 eV, the mean ε₂ of the transitions between bands has local peaks of 12 at 4.4 eV and 13 at 6.6 eV. It is already over 1 at 0.3 eV, the lowest energy that is looked at, so no onset is given. A clear window, in which it stays under 1 just above the plasmon, is looked for only where the plasmon lies under 5 eV.", "At 633 nm, depending on the polarisation, it reflects 53% across c and 49% along c, a contrast of 4 points.", "The absorption of a small sphere of it in water has no strong, clear peak between 0.5 and 5 eV, but rises to 39 μm² per μm³ by 5 eV. The sphere's plasmon needs ε₁ near −3.5 and a small ε₂.", "From 5.10 eV to 6.17 eV, ε₁ is negative for one polarisation and positive for another, and that is the widest of several such stretches. But to count as hyperbolic it has to be larger in size than ε₂ in both, and no such range is 0.05 eV wide. Within that stretch it comes nearest at 5.65 eV, where ε is −1.8 + 8.6i across c and 1.5 + 7.3i along c."]}, "run_times": {"this_property": ["r²SCAN single point with independent-particle optics (6 atoms, 512 k-points, 111 bands, k·p interpolation between the k-points): 62 s on 4 vCPUs (AMD EPYC)."]}}